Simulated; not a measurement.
{"formula": "Ra2YbSnO6", "space_group": "Fm-3m", "property": "Mössbauer parameters", "of": {"nucleus": "119Sn"}, "method": {"name": "r²SCAN", "program": "dft", "known_error": "In our tests its isomer shifts missed 27 measured ones by 0.12 mm/s on average, and its splittings were typically a quarter off, and too large for tin(II)."}, "notes": ["The parameters are for atoms at rest. Velocities are for the γ ray of 23.87 keV. The splitting has the sign of eQVzz, for the excited level's tabulated quadrupole moment Q of −132 mb (Stone, IAEA, INDC(NDS)-0833, 2021).", "The hyperfine field rests on the calculated magnetic order, leaves out its orbital and dipolar parts, and isn't given as a value. At Sb in Pd₂MnSb it was 15% too large (Phys. Rev. C 13, OSTI 7362589).", "The isomer shift is against CaSnO₃ or SnO₂, from the density at the nucleus by a straight line that is fitted to the measured shifts of 27 sites. How well it ranks similar crystals hasn't been tested.", "Spin–orbit coupling is left out, which can move the gradients at and beside Yb and Sn. In our tests it moved some heavy elements' by next to nothing, and Bi's in Bi₂Se₃ by over half.", "The gradients are those of the magnetic state, whose order, uneven filling of the orbitals or slight distortion can give a site a gradient or an asymmetry that the structure's symmetry forbids.", "The remaining notes are on the crystal's structure and ground state.", "Nearly all the compounds of Ra from which the hull is built are copies of like elements' compounds, so a missing competing phase is likelier than usual.", "r²SCAN binds trivalent Yb too weakly, by about 0.6 eV for each Yb atom beyond its usual error, and divalent YbCl₂ by 0.4, in our tests against measurement. It also puts Yb's filled 4f levels too high, which narrows the gap of a compound of divalent Yb or closes it.", "r²SCAN can give a metal moments that are too large, or that the real one lacks, and can choose the wrong order."], "caution": "The crystal's structure or ground state is in some doubt; see the notes after the results.", "values": {"sites": {"Sn": {"isomer_shift_mm_per_s": 0.16, "quadrupole_splitting_mm_per_s": 0.21, "Vzz_1e21_V_per_m2": -2.57, "asymmetry": 0.09, "Vzz_axis": "along ⟨100⟩ (towards a neighbouring O)", "contact_hyperfine_field_T": null}}}, "structure": {"cell": {"a": 8.502}, "sites": [["Ra", "8c", 0.25, 0.25, 0.25], ["Yb", "4a", 0, 0, 0], ["Sn", "4b", 0.5, 0.5, 0.5], ["O", "24e", 0.2554, 0, 0]], "relaxed_in": "r²SCAN", "starting_structure": "a guess, made by putting other elements into another crystal's structure, with its cell estimated from like compounds, by learned potentials and a fit to DFT's volumes"}, "ground_state": {"method": "r²SCAN", "program": "dft", "energy_above_hull_meV_per_atom": 3, "magnetic_order": "antiferromagnetic"}, "notes_on_the_results": {"notes": ["At Sn the calculation gives a contact hyperfine field of zero.", "By Löwdin's projections, Sn's valence shell holds 0.77 s and 1.49 p electrons, of which the p orbital along the axis of Vzz holds 0.50 electrons, and the two across it 0.50 each on average. These counts move charge from anions to cations, so they compare only between sites with like neighbours, and to about 0.03 electron. In our tests an imbalance of under 0.2 electron followed the gradient poorly. In a few test crystals an s electron was worth about +3.6 mm/s of shift, and a p electron −0.4.", "The structure's symmetry would allow no gradient at Sn, but the magnetic order, or a distortion too slight to be shown, breaks that symmetry.", "The remaining notes are on the crystal's structure and ground state.", "A distortion to a lower symmetry strains the crystal by up to 0.2% and shifts atoms by up to 0.01 Å, which is averaged out in the structure that is given.", "With an open 4f shell on Yb, the crystal may really have a gap: in our tests r²SCAN left none in NaYbS₂, to which HSE06 gave 2.2 eV."]}, "run_times": {"this_property": ["r²SCAN single point with electric field gradients, 2 runs (20 atoms, spin-polarised): 2.5 min (256 k-points) and 6.8 min (648 k-points) on 16 vCPUs (Intel Xeon).", "r²SCAN single point (20 atoms, 256 k-points, spin-polarised): 3.0 min on 16 vCPUs (Intel Xeon).", "Together these used 3.3 vCPU-hours."]}}